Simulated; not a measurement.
{"formula": "Pt5ZnAs", "space_group": "P4/mmm", "property": "surface energy and work function", "of": {"face": "(1 0 1)", "termination": "half a plane of Pt, with Pt at 0.77 Å and Pt at 0.95 Å beneath it as cut"}, "method": {"name": "r²SCAN on a slab", "program": "dft", "known_error": "In our r²SCAN tests, work functions were 0.2 eV too low on average and up to 0.7 (37 faces of 16 crystals), and five elements' mean surface energies within 21% of measurement; compounds' are untested."}, "notes": ["The surface stress is rough: in our test on one face of a metal, it went from 0.8 to 1.9 N/m with the mesh and the thickness.", "The cut leaves half of one plane on each side, and a face that ends in a whole plane can have very different values.", "The cut breaks 28.2 Pt–Pt (2.77 to 3.19 Å), 12.5 Pt–Zn (2.77 to 2.78 Å) and 6.3 Pt–As (2.53 Å) bonds per nm², for the two new faces together.", "The slab is bare and stoichiometric. A learned potential (PET-OMat) chose its cut and starting positions, from which r²SCAN relaxed it. A reconstruction may have been missed, and no other thickness was tried.", "The values leave out spin–orbit coupling."], "values": {"surface_energy_J_per_m2": 1.68, "work_function_eV": 4.99, "tensile_surface_stress_averaged_over_directions_N_per_m": 0.6, "outer_atoms_move_out_from_slab_middle_A": {"Pt": -0.32}}, "structure": {"cell": {"a": 3.922, "c": 7.13}, "sites": [["Pt", "1a", 0, 0, 0], ["Pt", "4i", 0, 0.5, 0.2761], ["Zn", "1c", 0.5, 0.5, 0], ["As", "1b", 0, 0, 0.5]], "relaxed_in": "r²SCAN", "starting_structure": "a calculated one from the Materials Project", "slab": {"atoms": 56, "thickness_A": 13.7, "surface_cell": {"a": 3.92, "b": 16.28, "gamma": 90.0}}}, "ground_state": {"method": "r²SCAN", "program": "dft", "energy_above_hull_meV_per_atom": 0, "magnetic_order": "none"}, "notes_on_the_results": {"notes": ["Another cut of this face gives 1.72 J/m², as the mean of its two sides."]}, "run_times": {"this_property": ["The learned potential PET-OMat, first guess at the structure, which DFT may not use (7 atoms): 9 s on 4 vCPUs (AMD EPYC).", "The learned potential PET-OMat, screening and relaxations of candidate slabs, 3 runs (at most 112 atoms): from 46 s (1 face) to 2.8 min (13 faces) on 16 vCPUs, summing to 4.7 min.", "r²SCAN relaxation in a fixed cell, 5 runs (cell with vacuum): from 26 s (28 atoms, 49 k-points, 5 steps) to 3.0 min (56 atoms, 30 k-points, 7 steps) on 16 vCPUs, summing to 10 min.", "r²SCAN single point, 8 runs: from 18 s (14 atoms, 10×10×10 k-mesh) to 2.0 min (56 atoms, 56 k-points, cell with vacuum) on 16 vCPUs (AMD EPYC), summing to 8.0 min.", "r²SCAN single point, 2 runs (7 atoms): 28 s (1,904 k-points) and 39 s (1,862 k-points) on 4 vCPUs (AMD EPYC).", "Together these used 6.2 vCPU-hours.", "These runs were for 5 cuts of its faces together."]}}